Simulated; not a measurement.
{"formula": "MnFeSn4", "space_group": "I4/mcm", "property": "magnetic moments under pressure", "method": {"name": "r²SCAN, from cells of slightly less and more volume with the shape and atoms relaxed, at 0 K", "program": "dft", "known_error": "In our tests of r²SCAN on three strongly magnetic metals, the net moment's fall with pressure was within 12% of the measured one in two of them, but three times too small in YFe₂, and in 29 crystals whose d ln m/d ln V was 1 or more, another meta-GGA found no magnetic order in half, and typically differed by a factor of two in the rest."}, "notes": ["The values leave out spin–orbit coupling.", "The remaining notes are on the crystal's structure and ground state.", "r²SCAN puts the magnetic metals Cr, Fe and Co too low in energy beside many of their compounds, so one that has been made can seem unstable, most of all where that element is among its competing phases. r²SCAN puts grey tin, the reference for Sn, about 0.1 eV per atom too far below white tin, the metal (against the real difference in Mehl et al., arXiv:2010.07168). So a metal's formation energy can be about 0.1 eV too high for each Sn atom, as our fit to measured intermetallics also finds, with a wide scatter. That changes its energy above the hull only where elemental Sn is a competing phase.", "r²SCAN can give a metal moments that are too large, or that the real one lacks, and can choose the wrong order."], "caution": "The crystal's structure or ground state is in some doubt; see the notes after the results.", "values": {"log_moment_slope_with_log_volume": 0.91, "hydrostatic_bulk_modulus_GPa": 67.7}, "structure": {"cell": {"a": 6.628, "c": 11.24}, "sites": [["Mn", "4c", 0, 0, 0], ["Fe", "4a", 0, 0, 0.25], ["Sn", "16l", 0.1597, 0.6597, 0.1345]], "relaxed_in": "r²SCAN", "starting_structure": "a calculated one from the Alexandria database"}, "ground_state": {"method": "r²SCAN", "program": "dft", "energy_above_hull_meV_per_atom": 93, "magnetic_order": "antiferromagnetic"}, "notes_on_the_results": {"notes": ["With 2% less and more volume (steps of 0.02 in ln V), and the shape and atoms relaxed, in the same magnetic order, the pressure changes by +1.43 and −1.28 GPa, which is a bulk modulus of 67.7 GPa. Each 1% of volume changes a by 0.37% and c by 0.27%.", "The integral of the spin density's size, which is 1.18 μB per atom, changes by −1.85% when squeezed and by +1.78% when stretched, so d ln m/d ln V is 0.91.", "The remaining notes are on the crystal's structure and ground state.", "Another structure of this formula, one from the Materials Project in space group I422, lies 5 meV per atom below the crystal.", "In its magnetic order, a distortion strains the crystal by up to 0.3% and shifts atoms by up to 0.02 Å, which is averaged out in the structure that is given."]}, "run_times": {"this_property": ["r²SCAN relaxation in a fixed cell, 6 runs (24 atoms, 192 k-points, spin-polarised): from 51 s (1 step) to 2.3 min (4 steps) on 16 vCPUs, summing to 8.1 min."]}}